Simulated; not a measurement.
{"formula": "ZrTiSbAs", "space_group": "P-3m1", "property": "orbital make-up of the electronic states", "method": {"name": "r²SCAN, with Löwdin's projections of the states", "program": "our DFT code", "known_error": "In our tests on 61 crystals, our DFT code and VASP agreed within 0.05 eV on a centre and 1 point on a share nine times in ten, but another choice of orbitals often changes a share by 10 to 60% of itself, and typically moves a centre by 0.1 eV, or by 0.3 for an early metal's d and 0.7 for a metal's p."}, "notes": ["Our DFT code projects the states on free atoms' orbitals, made orthogonal by Löwdin's method, and our own script averages over energy, so counts and shares are approximate.", "A shell's centre is the mean energy of the middle 80% of its filled states, over all its element's atoms, and its marks are the means around their 10% and 90% points. Its count includes its share of the bonds, so a formally empty shell has one too.", "Energies are from the Fermi level, and states are counted down to −17 eV. A shell may have gaps between its marks, so its centre is a mean and needn't be a level. Weight in a distant band can pull a mark far out, and the centre too.", "Densities of states are of both spins, and are converged to about 5%, except beside narrow peaks and in dips. Those at the Fermi level are averaged over about 0.1 eV, so beside a steep edge they take in its tail.", "The rest of the states lies in shells that aren't named, such as most elements' outer s, or in no orbital, as between the atoms. Most metals' empty p shells aren't projected on, so their neighbours' counts and shares take in part of that weight.", "These states are calculated without spin–orbit coupling, which would split Sb 5p."], "structure": {"cell": {"a": 3.845, "c": 12.977}, "sites": [["Zr", "2d", "1/3", "2/3", 0.1143], ["Ti", "2d", "1/3", "2/3", 0.4002], ["Sb", "2d", "1/3", "2/3", 0.7355], ["As", "1a", 0, 0, 0], ["As", "1b", 0, 0, 0.5]], "relaxed_in": "r²SCAN", "starting_structure": "a calculated one from the Open Quantum Materials Database"}, "values": {"filled_shells": {"Zr 4d": {"electrons_per_atom": 3.2, "centre_eV": -2.78, "lower_mark_eV": null, "upper_mark_eV": -0.5}, "Ti 3d": {"electrons_per_atom": 3.0, "centre_eV": -2.12, "lower_mark_eV": -5.6, "upper_mark_eV": -0.3}, "Sb 5s": {"electrons_per_atom": 1.6, "centre_eV": -9.78, "lower_mark_eV": -10.5, "upper_mark_eV": -7.8}, "Sb 5p": {"electrons_per_atom": 3.7, "centre_eV": -3.04, "lower_mark_eV": -5.0, "upper_mark_eV": -1.4}, "As 4s": {"electrons_per_atom": 1.5, "centre_eV": -11.96, "lower_mark_eV": -12.5, "upper_mark_eV": -10.5}, "As 4p": {"electrons_per_atom": 3.8, "centre_eV": -4.0, "lower_mark_eV": -5.4, "upper_mark_eV": -2.6}}, "states_at_the_fermi_level_per_eV_per_atom": 0.36, "mean_states_per_eV_per_atom_in_ranges_from_the_fermi_level": {"−1.5 to 0 eV": 0.45, "−0.3 to 0 eV": 0.35, "0 to 0.3 eV": 0.36, "0 to 1.5 eV": 0.91}, "shares_at_the_fermi_level_percent": {"Ti 3d": 49, "Zr 4d": 42, "Sb 5p": 3, "As 4p": 2, "the rest": 4}, "states_at_the_fermi_level_per_eV_per_atom_of_its_element": {"Zr 4d": 0.6, "Ti 3d": 0.69, "Sb 5s": 0.005, "Sb 5p": 0.048, "As 4s": 0.001, "As 4p": 0.027}}, "ground_state": {"method": "r²SCAN", "program": "our DFT code", "energy_above_hull_meV_per_atom": 10, "magnetic_order": "none"}, "notes_on_the_results": {"notes": ["Part of Zr 4d lies far down, among the s bands, which pull its lower mark down to −7.3 eV, so that isn't given as a value.", "Within 1.5 eV of the Fermi level the density of states, per eV and atom and averaged over about 0.1 eV, is highest (1.56) at the upper end of that range. Within 1.5 eV of the Fermi level it is lowest (0.30) at −0.10 eV."]}, "run_times": {"this_property": ["Our DFT code, r²SCAN single point with density of states (8 atoms, 363 k-points, 2,000-point k-mesh for the density of states): 16 s on 16 vCPUs (Intel Xeon)."]}}